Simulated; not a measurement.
{"formula": "LiCa2PuO6", "space_group": "P2_1/c", "property": "magnetic ordering temperature, exchange couplings and magnons", "method": {"name": "r²SCAN+U (U = 1 eV on Pu) fit to collinear orders' energies, with a classical Monte Carlo", "program": "The DFT code and UppASD 6.0.2", "known_error": "Our tests had too few crystals with such spins to give its error."}, "notes": ["These values belong to the calculated collinear order, which may well not be the real one, and another order would have others.", "The couplings are from the energies of collinear orders, with the relaxed crystal held. 17 runs were made, in cells of up to 40 atoms. The k-meshes have 16 to 36 points.", "The Curie–Weiss temperature is much rougher than an ordering temperature, and can have the wrong sign where couplings compete.", "With the same couplings, quantum spins S would have mean-field and Curie–Weiss temperatures (S + 1)/S times as large as these classical ones.", "With a U the couplings and magnons may still be too strong. Classical spins order too low, which can hide that in the temperature.", "The remaining notes are on the crystal's structure and ground state.", "With spin–orbit coupling a gap in r²SCAN+U is usually too narrow, so it needn't be nearer the real one than the gap without.", "r²SCAN+U can choose the wrong magnetic order, or give one to a crystal that really has none."], "caution": "The crystal's structure or ground state is in some doubt; see the notes after the results.", "values": {"curie_temperature_K": null}, "structure": {"cell": {"a": 5.536, "b": 5.729, "c": 9.536, "beta": 123.81}, "sites": [["Li", "2a", 0, 0, 0], ["Ca", "4e", 0.2216, 0.0599, 0.7428], ["Pu", "2d", 0.5, 0, 0.5], ["O", "4e", 0.1594, 0.1915, 0.4502], ["O", "4e", 0.2469, 0.7163, 0.4336], ["O", "4e", 0.3768, 0.0463, 0.2627]], "relaxed_in": "r²SCAN+U (U = 1 eV on Pu)", "starting_structure": "a calculated one from the Alexandria database"}, "ground_state": {"method": "r²SCAN+U", "program": "dft", "energy_above_hull_meV_per_atom": 9, "magnetic_order": "ferromagnetic", "kind_of_order_is_decided_in_this_method": false}, "notes_on_the_results": {"notes": ["Because of the f moments of Pu, none of the figures below is given as a value.", "They are fitted to E = −Σ J e·e over pairs of unit vectors, so a positive J favours parallel spins. There are 6 couplings, out to 8.0 Å, which take in those of longer bonds. The fit has no separate term for one bond within that reach, at 7.97 Å, so its coupling is either missing or taken in by others. The fit misses the energies by 0.00 meV per spin, where those energies span 0.62 meV per spin. The spins are Pu 1.0 μB, by the orders' net moments. Spin–orbit coupling is left out, and the functional describes the f moments of Pu badly, so what follows may be far from the truth.", "The chief couplings in meV, each with the first atom's number of such neighbours: Pu–Pu +0.06 (2 at 5.54 Å), +0.12 (4 at 5.56 Å), +0.04 (4 at 5.68 Å), −0.06 (2 at 5.73 Å), 0.00 (2 at 7.93 Å), −0.01 (2 at 7.97 Å).", "All of one atom's couplings add up to: Pu +0.61 meV.", "In the model this order is stable against every small turn, so no spiral, canting or other order lies lower.", "In a classical Monte Carlo (UppASD) it orders at 1.6 K, against 2.3 K in mean field. The Curie–Weiss temperature is +2.3 K for these classical spins.", "Magnons, by UppASD's linear spin-wave theory without anisotropy: their band is 2.5 meV wide, and the stiffness D of ħω = Dq² is 3.3 meV Å², the geometric mean of three principal values that run from 0.57 to 12. That is an exchange stiffness A of 0.01 pJ/m.", "The remaining notes are on the crystal's structure and ground state.", "The ground state's moments on plutonium are the spins alone, without the orbital moments that spin–orbit coupling brings. The real moments on plutonium, and their order, may be quite different, or they may vanish.", "The magnetic order is undecided, since the lowest states are too close to rank with confidence.", "The gap depends on the order: in r²SCAN+U and on the same k-points, another state, with opposed spins and no net moment, has a gap that is 0.12 eV wider."]}, "run_times": {"this_property": ["r²SCAN+U single point, 16 runs (spin-polarised): from 29 s to 67 s (both of those: 40 atoms, 16 k-points) on 16 vCPUs, summing to 12 min.", "r²SCAN+U single point (20 atoms, 36 k-points, spin-polarised): 78 s on 4 vCPUs (Intel Xeon).", "UppASD, classical Heisenberg Monte Carlo temperature scan with the model's ground state and spin waves (2 spins and 16 couplings per cell, supercells of some thousands of spins): 35 s on 16 vCPUs (AMD EPYC).", "Together these used 3.6 vCPU-hours."]}}